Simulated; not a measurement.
{"formula": "YbNiC2", "space_group": "Amm2", "property": "relaxed structure and formation energy", "method": {"name": "r²SCAN", "program": "our DFT code", "known_error": "On alloys and other crystals with few anions or none in our tests, it missed measured formation enthalpies by 0.05 eV per atom and volumes by 1.5% on average."}, "notes": ["A learned potential took the relaxation's first steps, and DFT finished it. No distortion of lower symmetry was looked for, except any that an order of spins or orbitals brings, so the crystal may be unstable against one.", "The hull is built from a list of measured and predicted phases of these elements, in the same method. Most of those were relaxed by a learned potential and then loosely by DFT, which in a few left the potential's cell as it was.", "In our tests the cohesive energies of 22 transition metals missed by 0.4 eV per atom on average, and a compound carries its elements' errors in proportion.", "The states at the Fermi level are averaged over about 0.1 eV.", "The formation energy is relative to fcc Yb, ferromagnetic fcc Ni and graphite.", "Our list of phases has no other structure of this formula, so none was compared.", "r²SCAN binds trivalent Yb too weakly, by about 0.6 eV for each Yb atom beyond its usual error, and divalent YbCl₂ by 0.4, in our tests against measurement. It also puts Yb's filled 4f levels too high, which narrows the gap of a compound of divalent Yb or closes it."], "caution": "Some of these results are doubtful; see the notes after them.", "structure": {"cell": {"a": 3.549, "b": 4.493, "c": 5.982}, "sites": [["Yb", "2a", 0, 0, 0], ["Ni", "2b", 0.5, 0, 0.3834], ["C", "4e", 0.5, 0.1499, 0.6942]], "relaxed_in": "r²SCAN", "before_relaxation": {"source": "a calculated one from the Materials Project", "space_group": "Amm2", "cell": {"a": 3.549, "b": 4.514, "c": 6.008}, "sites": [["Yb", "2a", 0, 0, 0], ["Ni", "2b", 0.5, 0, 0.3803], ["C", "4e", 0.5, 0.1472, 0.6916]]}}, "values": {"formation_energy_eV_per_atom": -0.362, "energy_above_hull_meV_per_atom": 0, "cohesive_energy_eV_per_atom": 5.84, "band_gap_eV": 0.0, "states_at_fermi_level_per_eV_per_atom": 1.19, "unenhanced_sommerfeld_coefficient_mJ_per_K2_per_mol_of_atoms": 2.82, "density_g_per_cm3": 8.91, "volume_Å3_per_atom": 11.92, "magnetic_order": "ferromagnetic", "kind_of_order_is_decided_in_this_method": false, "net_moment_μB_per_formula_unit": 0.35, "formation_energy_with_spin_orbit_eV_per_atom": -0.378, "band_gap_with_spin_orbit_eV": 0.0, "states_at_fermi_level_with_spin_orbit_per_eV_per_atom": 1.49, "dimensions_of_bonding": 3, "is_polar": true, "nearest_neighbours_Å": {"C–C": 1.35, "Ni–C": 1.94, "Yb–C": 2.64}, "neighbours": {"Yb": "8 C at 2.64 Å and 6 Ni (2 at 2.90 and 4 at 2.95 Å)", "Ni": "4 C (2 at 1.94 and 2 at 1.98 Å) and 6 Yb (2 at 2.90 and 4 at 2.95 Å)", "C": "1 C at 1.35 Å, 2 Ni at 1.94 and 1.98 Å and 4 Yb at 2.64 Å"}, "shortest_distances_of_other_pairs_Å": {"Yb–Yb": 3.55, "Ni–Ni": 3.55}, "lowest_mixture_of_other_formulas": [{"formula": "Yb4Ni3C5", "space_group": "C2/m", "share_of_atoms": 0.643, "formation_energy_eV_per_atom": -0.342, "structure_is_by_analogy": true}, {"formula": "Yb2Ni5C3", "space_group": "P4/mbm", "share_of_atoms": 0.179, "formation_energy_eV_per_atom": -0.269, "structure_is_by_analogy": true}, {"formula": "C", "share_of_atoms": 0.179}], "energy_above_that_mixture_meV_per_atom": -94}, "notes_on_the_results": {"notes": ["The values with spin–orbit coupling rest on a further run, with no atom moved and the spins started along c. All the others leave it out. In our tests on six compounds, our DFT code and VASP differed by 0.01 eV per atom on average in the coupling's effect on the formation energy. The coupling's change in the states at the Fermi level is so large that it may come from a sharp peak in the density of states, and is then unreliable.", "The relaxed crystal is itself among the listed phases, one from the Materials Project, and the Materials Project or the COD lists a sample in its space group.", "The magnetic order is undecided, since the lowest states are too close to rank with confidence. DFT often gives a metal weak moments that the real one lacks, so this one's may not be real.", "Spin–orbit coupling takes its largest spin moment from 0.33 to 0.22 μB."]}, "run_times": {"relaxation_and_ground_state": ["Our DFT code, r²SCAN single point, 11 runs: from 11 s (4 atoms, 640 k-points, light settings) to 2.5 min (8 atoms, 320 k-points, spin-polarised, light settings) on 4 vCPUs (AMD EPYC), summing to 11 min.", "Our DFT code, r²SCAN single point (8 atoms, 2,496 k-points, spin-polarised): 4.8 min on 16 vCPUs (AMD EPYC).", "Our DFT code, r²SCAN relaxation, 3 runs (4 atoms, spin-polarised): from 94 s (900 k-points, 8 steps) to 6.8 min (4,992 k-points, 9 steps) on 16 vCPUs (AMD EPYC), summing to 15 min.", "Our DFT code, r²SCAN single point with band energies (4 atoms, 4,992 k-points, bands at 672 k-points, spin-polarised): 92 s on 16 vCPUs (AMD EPYC).", "Our DFT code, r²SCAN single point with density of states (4 atoms, 3,600 k-points, spin-polarised): 78 s on 16 vCPUs (AMD EPYC).", "Our DFT code, r²SCAN+SOC single point with density of states (4 atoms, 3,600 k-points): 4.7 min on 16 vCPUs (AMD EPYC).", "Together these used 7.9 vCPU-hours."]}}